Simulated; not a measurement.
{"material": "amorphous C₉₂H₈ at 2.857 g/cm³", "family": "covalent amorphous films", "design": {"base": "C", "second": "H", "second_percent": 8, "third": null, "third_percent": 0, "fourth": null, "fourth_percent": 0, "packing": 86}, "nominal_atomic_percent": {"C": 92.0, "H": 8.0}, "method": "One cell of this glass, which learned potentials quenched from the melt and DFT then relaxed. One cell's values scatter about the glass's. Springs hindered gas molecules from forming while it was hot, and where there is Si they also hinder any O from bonding to C or H. The density is an input. So fast a quench leaves far more dangling bonds than a real film has, and the composition may really crystallise or unmix. VASP then calculated the cells in r²SCAN+rVV10 at one k-point, without spin. A cell counts as relaxed if no force is over 0.15 eV/Å. A learned potential proposes how the ions follow a strain or a field, and directions in which it slides are pinned. That can leave one cell's modulus a fifth too high. The moduli are Voigt's averages, an upper bound. Neighbours are counted within 0.4 Å of the sum of their covalent radii but not across four-membered rings, and their means are over the atoms other than hydrogen. The mean bond length averages each kind of bond's median, and leaves out bonds to hydrogen. The formation energy is from the elements' crystals and molecules, whose runs had their own cutoff and k-meshes, with no correction. The electrons' responses are plain r²SCAN's. The spectrum is of independent electrons on a finer mesh, with the empty bands raised by HSE06's shift. The index is at 633 nm, from ε∞ in a finite field, with that spectrum's dispersion. A defect's absorption can pull a cell's index below √ε∞.", "check_against_measurements": {"summary": "Against measurements on deposited films, at their measured densities, this method's mean error, and its root-mean-square error in a change, were: Young's modulus 15% high and 31% (9 cases, and 4 with no value); index 31% high and 76% (10 cases, and 7 with no value); dielectric constant κ 4% low and 23% (13 cases, and 1 with no value). Over amorphous materials of all sorts, they were 1% high and 2% for 50 bond lengths, and 1% high and 13% for 53 coordination numbers. The index did no better than predicting no change. No formation energy or thermal conductivity was compared.", "properties": {"Young's modulus": {"bar": "missed, with an error in a change of 31%, against a bar of 22% and 143% for predicting no change", "least_change_taken_as_resolved": "37%"}, "dielectric constant κ": {"bar": "missed, with an error in a change of 23%, against a bar of 15% and 40% for predicting no change", "least_change_taken_as_resolved": "27%"}, "mean bond length": {"bar": "missed, with an error in a change of 2.7% among films, against a bar of 2% and 22% for predicting no change", "least_change_taken_as_resolved": "4%"}, "mean coordination number": {"bar": "missed, with an error in a change of 13% (15% among films), against a bar of 10% and 69% for predicting no change", "least_change_taken_as_resolved": "17%"}}, "failed": {"refractive index": "an error in a change of 76%, against a bar of 3.5% and 18% for predicting no change"}}, "atoms_in_the_cell": {"C": 100, "H": 10}, "density_g_per_cm3": 2.857, "youngs_modulus_gpa": 564.909, "mean_coordination": 3.58, "mean_bond_length_angstrom": 1.516, "formation_energy_ev_per_atom": 0.524, "pressure_gpa": 7.856, "bulk_modulus_gpa": 305.271, "shear_modulus_gpa": 237.042, "hse06_gap_between_levels_at_gamma_ev": 0.717, "failures": ["It gave no response to a field. Its ε∞ was very uneven or far too large, as a level in the gap can make it, and is left out."], "structure_from_the_learned_potential": {"cubic_cell_side_angstrom": 8.896, "positions_angstrom": {"C": [[0.199, 0.855, 0.679], [2.986, 6.629, 7.988], [6.272, 6.831, 5.293], [4.138, 8.549, 7.782], [3.748, 1.864, 0.944], [0.299, 1.337, 7.27], [6.049, 7.789, 6.26], [3.795, 3.764, 8.186], [6.062, 2.933, 8.683], [8.382, 8.697, 2.737], [3.812, 6.504, 3.401], [8.563, 0.992, 2.114], [2.285, 1.999, 0.612], [1.56, 3.387, 0.508], [5.705, 7.267, 2.206], [4.352, 5.234, 6.152], [0.11, 7.946, 7.659], [0.857, 4.64, 6.385], [4.368, 0.445, 1.315], [6.688, 3.64, 6.293], [1.138, 4.179, 1.877], [3.279, 4.834, 1.3], [4.28, 7.085, 2.154], [3.473, 3.122, 4.597], [6.932, 1.628, 8.363], [1.472, 7.409, 3.412], [8.86, 6.608, 7.472], [2.208, 0.974, 3.668], [5.253, 4.422, 2.774], [4.837, 2.514, 4.371], [5.893, 3.742, 7.417], [4.523, 2.578, 8.76], [2.993, 7.857, 8.468], [8.54, 1.832, 8.535], [0.815, 8.789, 5.418], [6.734, 1.321, 6.888], [1.657, 0.855, 0.683], [1.989, 5.663, 8.356], [0.928, 7.52, 1.011], [4.64, 5.342, 3.933], [6.716, 4.05, 0.679], [0.165, 3.38, 8.55], [6.657, 0.156, 6.098], [6.079, 8.517, 2.765], [6.738, 6.302, 1.643], [3.556, 4.659, 4.839], [3.444, 0.088, 6.487], [4.64, 4.316, 7.27], [0.441, 0.063, 6.75], [1.265, 0.995, 4.671], [3.663, 7.74, 4.313], [2.207, 5.453, 4.659], [7.707, 5.769, 3.616], [2.306, 6.105, 3.279], [7.476, 4.477, 4.162], [3.914, 6.561, 6.753], [3.184, 7.52, 5.779], [7.078, 2.342, 6.024], [5.323, 0.706, 2.425], [8.212, 6.15, 2.282], [1.221, 6.064, 0.78], [6.626, 4.551, 5.271], [8.095, 4.564, 0.196], [7.767, 5.851, 8.196], [0.043, 5.162, 1.325], [0.497, 3.579, 7.128], [7.357, 1.905, 4.736], [2.084, 5.392, 1.94], [6.19, 4.879, 1.648], [2.597, 2.369, 3.232], [1.071, 3.134, 2.947], [0.289, 7.487, 2.378], [8.812, 8.348, 0.179], [0.63, 2.381, 6.485], [5.838, 3.128, 3.363], [7.384, 2.945, 3.632], [2.243, 8.339, 0.79], [7.161, 0.524, 4.78], [0.933, 3.383, 4.368], [3.371, 8.299, 1.899], [7.389, 8.182, 0.219], [5.551, 5.557, 5.234], [5.457, 7.118, 8.682], [3.787, 2.556, 2.262], [6.524, 0.309, 0.041], [7.189, 6.95, 4.25], [1.152, 5.928, 6.926], [0.948, 7.455, 4.855], [4.977, 1.984, 2.983], [2.632, 4.341, 8.835], [1.15, 4.536, 5.041], [5.041, 7.406, 7.277], [8.435, 2.427, 2.55], [2.661, 8.505, 3.295], [1.911, 6.663, 5.676], [4.059, 3.993, 2.053], [0.876, 2.259, 5.145], [5.118, 8.718, 0.093], [7.283, 8.408, 3.71], [6.863, 6.816, 0.182]], "H": [[2.572, 0.682, 6.698], [4.093, 0.635, 5.814], [5.226, 1.937, 5.182], [8.181, 2.97, 1.66], [8.884, 6.949, 4.919], [7.117, 5.501, 7.402], [4.768, 6.409, 0.216], [3.061, 2.663, 5.489], [4.586, 8.295, 4.345], [4.484, 1.879, 7.914]]}}, "structure_relaxed_by_dft": {"cubic_cell_side_angstrom": 8.896, "positions_angstrom": {"C": [[0.196, 0.84, 0.658], [2.968, 6.572, 7.965], [6.173, 6.851, 5.259], [4.118, 8.513, 7.78], [3.718, 1.879, 0.943], [0.245, 1.333, 7.241], [6.044, 7.766, 6.253], [3.723, 3.781, 8.204], [6.036, 2.936, 8.708], [8.394, 8.7, 2.728], [3.802, 6.513, 3.516], [8.593, 0.986, 2.103], [2.279, 1.981, 0.581], [1.573, 3.358, 0.444], [5.838, 7.14, 2.433], [4.339, 5.207, 6.156], [0.118, 7.946, 7.655], [0.798, 4.637, 6.362], [4.316, 0.409, 1.326], [6.716, 3.672, 6.307], [1.268, 4.159, 1.82], [3.607, 5.34, 1.669], [4.252, 6.822, 2.168], [3.486, 3.09, 4.596], [6.901, 1.619, 8.378], [1.456, 7.413, 3.41], [8.85, 6.608, 7.467], [2.222, 0.961, 3.662], [5.348, 4.438, 2.814], [4.859, 2.501, 4.338], [5.861, 3.754, 7.433], [4.475, 2.56, 8.742], [2.969, 7.802, 8.458], [8.494, 1.822, 8.534], [0.761, 8.785, 5.386], [6.744, 1.326, 6.887], [1.654, 0.83, 0.634], [1.956, 5.613, 8.294], [0.918, 7.501, 0.988], [4.652, 5.325, 4.0], [6.734, 4.037, 0.714], [0.123, 3.345, 8.548], [6.62, 0.171, 6.085], [6.068, 8.572, 2.75], [6.844, 6.291, 1.629], [3.542, 4.625, 4.85], [3.415, 0.086, 6.512], [4.653, 4.334, 7.289], [0.427, 0.049, 6.736], [1.265, 0.984, 4.644], [3.653, 7.766, 4.336], [2.176, 5.437, 4.66], [7.739, 5.743, 3.606], [2.272, 6.117, 3.314], [7.496, 4.5, 4.163], [3.899, 6.534, 6.744], [3.149, 7.523, 5.787], [7.09, 2.374, 6.03], [5.27, 0.699, 2.421], [8.285, 6.127, 2.281], [1.246, 6.035, 0.752], [6.643, 4.582, 5.303], [8.109, 4.54, 0.209], [7.776, 5.841, 8.21], [0.115, 5.131, 1.323], [0.456, 3.569, 7.114], [7.397, 1.933, 4.758], [2.159, 5.431, 1.901], [6.292, 4.873, 1.696], [2.614, 2.398, 3.221], [1.159, 3.118, 2.919], [0.302, 7.472, 2.37], [8.792, 8.336, 0.168], [0.632, 2.38, 6.471], [5.879, 3.129, 3.366], [7.436, 2.947, 3.645], [2.227, 8.298, 0.775], [7.166, 0.534, 4.798], [0.962, 3.371, 4.343], [3.33, 8.227, 1.873], [7.362, 8.178, 0.218], [5.522, 5.548, 5.251], [5.444, 7.095, 8.713], [3.777, 2.654, 2.227], [6.488, 0.286, 0.032], [6.886, 6.965, 4.006], [1.092, 5.939, 6.871], [0.892, 7.442, 4.829], [4.991, 2.034, 2.919], [2.465, 4.198, 8.485], [1.124, 4.524, 5.03], [5.024, 7.376, 7.285], [8.486, 2.426, 2.541], [2.659, 8.471, 3.287], [1.866, 6.656, 5.658], [4.127, 4.158, 2.072], [0.892, 2.255, 5.128], [5.085, 8.691, 0.103], [7.252, 8.467, 3.675], [6.866, 6.798, 0.198]], "H": [[2.551, 0.694, 6.731], [4.066, 0.634, 5.836], [5.224, 1.85, 5.108], [8.236, 2.974, 1.654], [8.826, 6.924, 4.873], [7.148, 5.503, 7.39], [4.775, 6.359, 0.22], [3.085, 2.607, 5.486], [4.556, 8.356, 4.374], [4.456, 1.864, 7.895]]}}, "run_times": ["melt and quenches on learned NEPs in LAMMPS, and an anneal on PET-MAD-S 1.6, 6 runs (103 to 110 atoms): 6,040 to 6,527 s each on 4 vCPUs (AMD EPYC).", "r²SCAN+rVV10 relaxation in VASP, 5 runs (103 to 110 atoms): 605 to 707 s each on 16 vCPUs (AMD EPYC, Intel Xeon).", "r²SCAN response to a field in VASP, with no result: 50 s on 16 vCPUs (AMD EPYC).", "r²SCAN+rVV10 elastic constants in VASP, 5 runs (103 to 110 atoms): 485 to 989 s each on 16 vCPUs (AMD EPYC, Intel Xeon).", "HSE06 levels in VASP, 3 runs (103 to 110 atoms): 46 to 94 s each on 16 vCPUs (Intel Xeon).", "r²SCAN optical spectrum in VASP, 3 runs (103 to 110 atoms): 164 to 353 s each on 16 vCPUs (AMD EPYC, Intel Xeon).", "r²SCAN response to a field in VASP, 2 runs (103 to 110 atoms): 1,271 to 1,622 s each on 16 vCPUs (AMD EPYC).", "r²SCAN+rVV10 force constants in VASP (103 atoms): 457 s on 16 vCPUs (Intel Xeon).", "r²SCAN+rVV10 force constants in VASP, with no result: 314 s on 16 vCPUs (AMD EPYC)."]}